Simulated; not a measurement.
{"material": "Pm-3m AuZn(110) on P6₃/mmc RhTe(10-10)", "family": "joints between two conductors", "design": {"substrate": "RhTe", "film": "AuZn", "fit": 1}, "method": "One abrupt interface between two stoichiometric slabs in vacuum, at 0 K, with the film strained to the substrate. Indices are on the axes of each space group's standard setting. Each crystal was relaxed beforehand in r²SCAN+rVV10 in VASP. The learned potential PET-MAD ranked its faces and endings, and with D3 chose the arrangement, and but for magnetic metals and some other magnets set the film's thinning and inner displacements and each slab's far face, which DFT holds as they are. r²SCAN+rVV10 in our DFT code (PAW, 480 eV, dipole correction) relaxed up to 6 Å on each side of the interface, and the same atoms of each slab alone, for up to three pairs of endings. The values are those of the pair with the highest work of separation less the cost of its two cuts, which is the potential's less what the bare slabs gain in DFT.", "check_against_measurements": {"summary": "The works were compared with published values for 30 pairs. The 6 pairs of solid elements, whose values rest on estimated surface energies, were 0.27 J/m² off (root mean square), but the 24 of a metal on a carbide, nitride or boride, mostly measured as liquid drops and then raised by 28% (the median by which the solid metals' calculated surface energies exceed their liquids' measured surface tensions), were 1.3 J/m² too high on average, and their differences hardly beat predicting none (1.15 against 1.26 J/m²). The work functions of 41 faces, nearly all of elements, were 0.31 eV off, and 0.11 eV too low on average. Works between other compounds, and the distance, are unchecked. About a fifth of the library was added after this comparison: most of its magnets, ordered alloys and semimetals, every crystal of over 24 atoms, and those with Pr, Nd or a noble gas.", "properties": {"work of separation": {"bar": "missed, with an error in a change of 1.18 J/m², against a bar of 0.45 and 1.44 for predicting no change", "least_change_taken_as_resolved": "1.45 J/m²"}, "contact potential": {"bar": "missed, with an error in a change of 0.41 eV, against a bar of 0.30 and 0.82 for predicting no change", "least_change_taken_as_resolved": "0.45 eV"}}}, "warnings": ["Nothing tests how far the two crystals would react in time, or whether this interface could be grown. Other faces, endings or oxygen contents can give very different values."], "caution": "Some of these results are doubtful; see the notes after them.", "substrate": {"formula": "RhTe", "space_group": "P6_3/mmc", "lattice_lengths_A": [4.006, 4.006, 5.693], "face": "(10-10)", "cells_in_the_ending": 1, "outer_planes_before_relaxing": "Te, Rh₂ at 1.2 Å, Te at 2.3 Å", "on_the_relaxed_bare_face": "each element's outermost atom lies at a depth of 0.0 Å for Te and 1.2 Å for Rh", "bare_work_function_eV": 4.8}, "film": {"formula": "AuZn", "space_group": "Pm-3m", "lattice_lengths_A": [3.14, 3.14, 3.14], "face": "(110)", "cells_in_the_ending": 1, "outer_planes_before_relaxing": "AuZn, AuZn at 2.2 Å", "on_the_relaxed_bare_face": "each element's outermost atom lies at a depth of 0.0 Å for Zn and 0.1 Å for Au", "note": "The lattice lengths are the unstrained crystal's, and the bare levels the strained film's.", "bare_work_function_eV": 4.69}, "fit": "3 cells of AuZn(110) on 2 of RhTe(10-10), with [1-11] along [0001], in 45.6 Å² and 68 atoms; the film is strained by +4.7% and +4.2% in the plane and −4.2% along its normal", "values": {"work_of_separation_J_per_m2": 1.43, "shortest_distance_across_A": 2.49, "contact_potential_eV": -0.11}, "standard_errors": {}, "definitions": {"work_of_separation_J_per_m2": "The energy to part the interface into two relaxed slabs, with the film still strained.", "shortest_distance_across_A": "The shortest distance between an atom of the substrate and one of the film.", "contact_potential_eV": "The film's work function less the substrate's, on the bare faces that join."}, "search": ["the learned potential PET-MAD, with D3's dispersion, relaxed 32 placings, and has a work of separation of 1.46 J/m² for this one", "RhTe ends, before relaxing and in one cell of its face, in Te, Rh₂ at 1.2 Å, Te at 2.3 Å", "AuZn ends, before relaxing and in one cell of its face, in AuZn, AuZn at 2.2 Å"], "other_endings": [], "bonding": "shortest distance across 2.49 Å (Zn–Rh, the film's atom first); contacts within 1.17 times their covalent radii and 0.7 Å of both atoms' shortest: Zn–Rh 8.8 per nm² at 2.49–2.59 Å, Zn–Te 2.2 per nm² at 2.63 Å, Au–Te 4.4 per nm² at 2.84–2.87 Å", "structure": {"cell_A": [[0.0, 5.693, 0.0], [-8.012, 0.0, 0.0], [0.0, 0.0, 40.32]], "symbols": "Te Rh Rh Te Te Rh Rh Te Te Rh Rh Te Te Rh Rh Te Te Rh Rh Te Te Rh Rh Te Te Rh Rh Te Te Rh Rh Te Au Zn Au Zn Au Zn Au Zn Au Zn Au Zn Au Zn Au Zn Au Zn Au Zn Au Zn Au Zn Au Zn Au Zn Au Zn Au Zn Au Zn Au Zn", "substrate_atoms": 32, "positions_from_the_learned_potential_A": [[-4.01, 1.42, 7.4], [-2.01, 0.05, 8.64], [-2.0, 2.79, 8.64], [-0.0, 4.27, 9.6], [-2.0, 1.42, 10.86], [-0.0, 5.69, 11.95], [-8.01, 2.85, 11.95], [-2.0, 4.27, 13.13], [-4.01, 1.42, 14.28], [-2.01, 5.69, 15.44], [-2.01, 2.85, 15.44], [-8.01, 4.28, 16.57], [-2.0, 1.42, 17.77], [-4.03, 5.67, 18.9], [-4.0, 2.83, 18.9], [-2.0, 4.26, 19.98], [-0.0, 1.42, 7.4], [-6.01, 0.05, 8.64], [-6.01, 2.79, 8.64], [-4.01, 4.27, 9.6], [-6.01, 1.42, 10.86], [-4.01, 5.69, 11.95], [-4.01, 2.85, 11.95], [-6.01, 4.27, 13.13], [-8.01, 1.42, 14.28], [-6.01, 0.0, 15.44], [-6.01, 2.85, 15.44], [-4.01, 4.25, 16.57], [-6.01, 1.42, 17.77], [-0.0, 0.01, 18.89], [-7.98, 2.87, 18.89], [-6.01, 4.27, 20.13], [-6.15, 1.18, 32.85], [-0.8, 0.23, 32.92], [-7.48, 4.98, 30.76], [-7.48, 2.13, 30.79], [-6.14, 1.18, 28.68], [-0.8, 0.23, 28.68], [-7.53, 4.8, 26.64], [-7.45, 1.98, 26.56], [-6.0, 1.42, 24.32], [-0.58, 0.33, 24.62], [-7.4, 5.26, 22.5], [-0.1, 1.52, 20.96], [-0.81, 3.08, 32.85], [-3.48, 2.13, 32.92], [-2.14, 1.18, 30.76], [-2.14, 4.03, 30.79], [-0.8, 3.08, 28.68], [-3.47, 2.13, 28.68], [-2.19, 1.15, 26.57], [-2.16, 4.05, 26.44], [-0.44, 3.12, 24.41], [-3.4, 2.42, 24.56], [-1.96, 1.37, 22.7], [-1.99, 4.23, 22.63], [-3.48, 4.98, 32.85], [-6.15, 4.02, 32.92], [-4.81, 3.08, 30.76], [-4.81, 0.23, 30.79], [-3.47, 4.97, 28.68], [-6.14, 4.03, 28.68], [-4.79, 3.17, 26.62], [-4.9, 0.29, 26.55], [-3.61, 5.33, 24.36], [-6.03, 4.25, 24.47], [-4.63, 3.27, 22.48], [-3.83, 1.33, 20.97]], "relaxed_positions_A": [[-4.01, 1.42, 7.4], [-2.01, 0.05, 8.64], [-2.0, 2.79, 8.64], [-0.0, 4.27, 9.6], [-2.0, 1.42, 10.86], [-0.0, 5.69, 11.95], [-8.01, 2.85, 11.95], [-2.0, 4.27, 13.13], [-4.01, 1.42, 14.28], [-2.0, 5.7, 15.45], [-2.01, 2.85, 15.45], [-8.0, 4.28, 16.56], [-2.0, 1.43, 17.77], [-4.01, 5.69, 18.87], [-4.0, 2.84, 18.85], [-2.0, 4.26, 19.96], [-0.0, 1.42, 7.4], [-6.01, 0.05, 8.64], [-6.01, 2.79, 8.64], [-4.01, 4.27, 9.6], [-6.01, 1.42, 10.86], [-4.01, 5.69, 11.95], [-4.01, 2.85, 11.95], [-6.01, 4.27, 13.13], [-8.01, 1.42, 14.28], [-6.01, 0.0, 15.45], [-6.01, 2.84, 15.45], [-4.01, 4.27, 16.57], [-6.01, 1.42, 17.79], [-0.01, 0.01, 18.84], [-7.99, 2.86, 18.85], [-6.01, 4.28, 20.15], [-6.14, 1.19, 32.89], [-0.79, 0.23, 32.96], [-7.47, 4.98, 30.8], [-7.47, 2.13, 30.83], [-6.13, 1.19, 28.72], [-0.79, 0.24, 28.72], [-7.57, 4.72, 26.68], [-7.45, 1.94, 26.57], [-6.0, 1.42, 24.34], [-0.56, 0.27, 24.63], [-7.36, 5.27, 22.47], [-0.16, 1.5, 20.94], [-0.8, 3.09, 32.89], [-3.46, 2.13, 32.96], [-2.13, 1.19, 30.8], [-2.13, 4.03, 30.83], [-0.79, 3.08, 28.72], [-3.46, 2.13, 28.72], [-2.17, 1.2, 26.57], [-2.17, 4.07, 26.45], [-0.47, 3.11, 24.4], [-3.41, 2.46, 24.53], [-1.95, 1.33, 22.73], [-2.01, 4.2, 22.59], [-3.47, 4.98, 32.89], [-6.13, 4.03, 32.96], [-4.8, 3.08, 30.8], [-4.8, 0.24, 30.83], [-3.46, 4.98, 28.72], [-6.13, 4.03, 28.72], [-4.75, 3.19, 26.65], [-4.91, 0.3, 26.56], [-3.58, 5.34, 24.37], [-6.04, 4.27, 24.51], [-4.74, 3.25, 22.46], [-3.79, 1.36, 20.96]], "largest_force_eV_per_A": 0.021}, "notes_on_the_results": {"warnings": ["The joined cell has rearranged, moving an atom of Zn in AuZn by 2.0 Å, and another search could end elsewhere.", "The crystals have begun to react or mix, and the values include that. These atoms have lost at least half of their shortest bonds to their own crystal, and are bonded to the other: 2 Zn of AuZn (from Au to Rh)."]}, "run_times": ["structure search with the learned potential PET-MAD and D3 (68 atoms): 105 s on 16 vCPUs (Intel Xeon).", "r²SCAN+rVV10 relaxation of a slab in our DFT code, 3 runs (32 to 68 atoms): 77 to 240 s each on 16 vCPUs (Intel Xeon).", "r²SCAN+rVV10 single point of a slab in our DFT code, 3 runs (32 to 68 atoms): 40 to 171 s each on 16 vCPUs (Intel Xeon)."]}